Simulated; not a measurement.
{"formula": "Sc2Ni3CuSi4", "space_group": "P-4m2", "property": "optical response and colour of a metal", "method": {"name": "r²SCAN", "program": "dft", "known_error": "In our tests on 21 metals, its reflectance near 633 nm missed the measured one by 4 percentage points in the median, but by 19 to 28 in copper, TiN and AuAl₂, and in an earlier test by 38 in VN."}, "notes": ["The spectrum is that of independent particles, without local fields or spin–orbit coupling. The free electrons' damping isn't calculated, but taken as 0.1 eV. The transitions between bands are smeared by 0.1 eV, and their lifetimes, which would smooth peaks and dips, are left out.", "A reflectance is a flat surface's at normal incidence, and the colour is that of its mirror reflection in daylight. They and ε are means over polarisations. The film is free-standing and has that mean ε, and the sunlight is AM1.5G. The sphere is far smaller than the wavelength, and a value for a range is a mean over photon energy. The dip is the lowest clear local minimum from 390 to 750 nm, and its place is only rough.", "The lowest plasmon is taken as the first energy at which ε₁ rises through zero with an ε₂ under 2, or under 5 if that zero is sharp. The strongest peak of energy loss can lie far higher. Over 8 eV ε₁ often grazes zero, so the plasmon can be many eV wide, and another zero could have counted. Its energy hasn't been tested against measurement."], "values": {"unscreened_plasma_energy_of_free_electrons_eV": 5.22, "least_unscreened_plasma_energy_over_polarisations_eV": 4.6, "polarisation_of_plasmon_and_onset": "across c", "lowest_plasmon_eV": 18.38, "interband_onset_eV": null, "reflectance_percent": {"450 nm": 47, "550 nm": 45, "633 nm": 42, "650 nm": 42}, "permittivity_at_633_nm": {"ε1": 3.8, "ε2": 11}, "dip_in_reflectance": {"wavelength_nm": 650, "reflectance_percent": 42}, "interband_ε2": {"0.5 eV": 40, "0.75 eV": 28, "1 eV": 30, "1.25 eV": 20, "1.5 eV": 12, "2 eV": 12, "3 eV": 14, "5 eV": 7.6}, "colour_CIELAB": {"L*": 73, "a*": -1, "b*": -2, "C*": 3}, "sunlight_absorbed_by_an_opaque_piece_percent": 43, "daylight_through_a_10_nm_film_percent": 31, "width_of_hyperbolic_range_eV": 0.0, "absorption_of_a_small_sphere_in_water_um2_per_um3": {"400 to 700 nm": 16, "700 to 1350 nm": 8.3}, "mean_interband_ε2_from_800_to_2500_nm": 25}, "structure": {"cell": {"a": 3.801, "c": 9.55}, "sites": [["Sc", "2g", 0, 0.5, 0.2513], ["Ni", "1a", 0, 0, 0], ["Ni", "2g", 0, 0.5, 0.6291], ["Cu", "1b", 0.5, 0.5, 0], ["Si", "1c", 0.5, 0.5, 0.5], ["Si", "1d", 0, 0, 0.5], ["Si", "2g", 0, 0.5, 0.8605]], "relaxed_in": "r²SCAN", "starting_structure": "a calculated one from the Alexandria database"}, "ground_state": {"method": "r²SCAN", "program": "dft", "energy_above_hull_meV_per_atom": 0, "magnetic_order": "none"}, "notes_on_the_results": {"notes": ["The free electrons' plasma energy is 5.22 eV (5.5 across c and 4.6 along c). The plasmon is given for light polarised across c, where the crystal conducts best. That polarisation's ε₁ first rises through zero at 1.70 eV, but with an ε₂ of 8.9 that is too damped to count as a plasmon. The lowest zero that is sharp, or has little loss, is the plasmon at 18.38 eV.", "Up to 8 eV, the mean ε₂ of the transitions between bands has a local peak of 15 at 2.4 eV. For light polarised across c, the ε₂ of the transitions between bands is already over 1 at 0.3 eV, the lowest energy that is looked at, so no onset is given. A clear window, in which it stays under 1 just above the plasmon, is looked for only where the plasmon lies under 5 eV.", "At 633 nm, by axis, ε is 6.8 + 12i across c and −2.2 + 10i along c. Depending on the polarisation, it reflects 39% across c and 48% along c, a contrast of 9 points.", "Between 0.5 and 5 eV, a small sphere of it in water absorbs with its most prominent peak at 1.68 eV, where its cross-section for each volume is 16 μm² per μm³ and ε is −0.69 + 9.0i for the polarisation that absorbs most. By 5 eV that cross-section has risen further, to 58. The sphere's plasmon needs ε₁ near −3.5 and a small ε₂.", "From 4.80 eV to 6.25 eV, ε₁ is negative for one polarisation and positive for another, and that is the widest of several such stretches. But to count as hyperbolic it has to be larger in size than ε₂ in both, and no such range is 0.05 eV wide. Within that stretch it comes nearest at 5.23 eV, where ε is 1.2 + 7.8i across c and −1.1 + 7.1i along c."]}, "run_times": {"this_property": ["r²SCAN single point with independent-particle optics (10 atoms, 432 k-points, 69 empty bands, k·p interpolation between the k-points): 25 min on 4 vCPUs (AMD EPYC)."]}}